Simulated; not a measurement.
{"formula": "Cu5As", "space_group": "Cmmm", "property": "relaxed structure and formation energy", "method": {"name": "r²SCAN", "program": "dft", "known_error": "On alloys and other crystals with few anions or none in our tests, it missed measured formation enthalpies by 0.05 eV per atom and volumes by 1.5% on average. Its competing phases and elements may have used any of our builds. Put on one zero, their energies agreed within 0.13 meV per atom in nine of ten, but about one magnetic run in fifty ended in another state."}, "notes": ["A learned potential took the relaxation's first steps, and DFT finished it. No distortion of lower symmetry was looked for, except any that an order of spins or orbitals brings, so the crystal may be unstable against one.", "The hull is built from a list of measured and predicted phases of these elements, in the same method. Most of those were relaxed by a learned potential and then loosely by DFT, which in a few left the potential's cell as it was.", "In our tests the cohesive energies of 22 transition metals missed by 0.4 eV per atom on average, and a compound carries its elements' errors in proportion.", "The states at the Fermi level are averaged over about 0.1 eV.", "A label such as Cu1 counts that element's sites, in the structure's order.", "The formation energy is relative to fcc Cu and black As (not its usual form).", "Our list of phases has no other structure of this formula, so none was compared."], "values": {"formation_energy_eV_per_atom": 0.032, "energy_above_hull_meV_per_atom": 34, "cohesive_energy_eV_per_atom": 3.69, "band_gap_eV": 0.0, "states_at_fermi_level_per_eV_per_atom": 0.3, "unenhanced_sommerfeld_coefficient_mJ_per_K2_per_mol_of_atoms": 0.72, "density_g_per_cm3": 8.85, "volume_Å3_per_atom": 12.28, "magnetic_order": "none", "dimensions_of_bonding": 3, "is_polar": false, "nearest_neighbours_Å": {"Cu–Cu": 2.51, "Cu–As": 2.58}, "neighbours": {"Cu1": "4 As at 2.58 Å and 8 Cu (4 at 2.61 and 4 at 2.63 Å)", "Cu2": "10 Cu at 2.51 to 2.63 Å and 2 As at 2.64 Å", "Cu3": "10 Cu at 2.54 to 2.61 Å and 2 As at 2.61 Å", "As": "12 Cu (4 at 2.58, 4 at 2.61 and 4 at 2.64 Å) [AsCu₁₂ cuboctahedron]"}, "lowest_mixture_of_other_formulas": [{"formula": "Cu", "share_of_atoms": 0.817}, {"formula": "CuAs10", "space_group": "P-1", "share_of_atoms": 0.183, "formation_energy_eV_per_atom": -0.011, "structure_is_by_analogy": true}], "energy_above_that_mixture_meV_per_atom": 34}, "structure": {"cell": {"a": 3.648, "b": 11.063, "c": 3.652}, "sites": [["Cu", "2a", 0, 0, 0], ["Cu", "4i", 0, 0.3282, 0], ["Cu", "4j", 0, 0.1683, 0.5], ["As", "2c", 0.5, 0, 0.5]], "relaxed_in": "r²SCAN", "before_relaxation": {"source": "a calculated one from the Alexandria database", "space_group": "Cmmm", "cell": {"a": 3.73, "b": 11.223, "c": 3.653}, "sites": [["Cu", "2a", 0, 0, 0], ["Cu", "4i", 0, 0.3288, 0], ["Cu", "4j", 0, 0.1682, 0.5], ["As", "2c", 0.5, 0, 0.5]]}}, "notes_on_the_results": {"notes": ["Through its 4 As, Cu1 shares edges with 12 Cu, and corners with 20 Cu (Cu–As–Cu 119 to 180°). Through their 2 As, Cu2 and Cu3 each share edges with 3 Cu, and corners with 16 Cu (Cu–As–Cu 59 to 180°).", "The relaxed crystal is itself among the listed phases, one from Alexandria.", "No lower state came from starting with parallel or opposed spins."]}, "run_times": {"relaxation_and_ground_state": ["The learned potential PET-MAD, first guess at the structure, which DFT may not use (6 atoms): 14 s on 4 vCPUs (Intel Xeon).", "r²SCAN single point, 13 runs: from 5 s (6 atoms, 144 k-points, spin-polarised) to 48 s (12 atoms, 270 k-points, spin-polarised, light settings) on 4 vCPUs, summing to 3.2 min.", "r²SCAN relaxation (6 atoms, 480 k-points, 5 steps): 14 s on 4 vCPUs (Intel Xeon 6975P-C).", "r²SCAN single point with band energies (6 atoms, 576 k-points, bands at 436 k-points): 34 s on 4 vCPUs (Intel Xeon Platinum 8488C).", "Together these used 17 vCPU-minutes."]}}